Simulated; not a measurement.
{"formula": "Pb2YSbO6", "space_group": "Fm-3m", "property": "refractive index and optical absorption", "method": {"name": "r²SCAN by independent particles, moved to HSE06's gap, without excitons, local fields, phonons or spin–orbit coupling", "program": "dft", "known_error": "In our tests on 54 crystals with direct gaps over 1.2 eV, it missed the refractive index measured below the gap by 3% on average, while Abbe numbers were about a quarter too high, and absorption near the edge was often only half the measured."}, "notes": ["If p, d or f levels of Pb and Sb form a band edge, spin–orbit coupling mixes them, which can brighten a weak or forbidden transition, though not one that parity forbids.", "The onsets share the error of HSE06's gap. In our tests on 56 compounds of Tl, Pb or Bi, HSE06 without spin–orbit coupling missed the measured gap by 0.5 eV on average, and was usually too wide.", "The remaining notes are on the crystal's structure and ground state.", "The gap in r²SCAN is typically 20 to 30% too narrow, by our tests.", "With spin–orbit coupling a gap in r²SCAN is usually too narrow, so it needn't be nearer the real one than the gap without."], "caution": "Some of these results are doubtful; see the notes after them.", "values": {"refractive_index_at_long_wavelengths": 2.28, "electronic_permittivity": 5.22, "refractive_index_at_589_nm": 2.37, "abbe_number": 19, "onset_of_direct_absorption_at_1_per_μm_eV": 3.67, "onset_above_band_gap_eV": 0.06, "onset_of_direct_absorption_at_10_per_μm_eV": 4.48, "direct_absorption_at_589_nm_per_μm": 0, "efficiency_of_an_ideal_solar_cell_0.5_μm_thick_by_direct_absorption_percent": 0.7}, "structure": {"cell": {"a": 8.333}, "sites": [["Pb", "8c", 0.25, 0.25, 0.25], ["Y", "4a", 0, 0, 0], ["Sb", "4b", 0.5, 0.5, 0.5], ["O", "24e", 0.2637, 0, 0]], "relaxed_in": "r²SCAN", "starting_structure": "a calculated one from the Materials Cloud three-dimensional crystals database, as copied in the data set Massive Atomic Diversity"}, "ground_state": {"method": "r²SCAN", "program": "dft", "energy_above_hull_meV_per_atom": 66, "magnetic_order": "none"}, "notes_on_the_results": {"notes": ["Every transition is moved up by 0.69 eV, which makes the least direct gap 3.61 eV, as in HSE06. That is also its band gap.", "The transition across r²SCAN's least direct gap, at X, is forbidden or nearly so: its Kane energy 2|p|²/m is under 0.01 eV. The first transition at that point whose mean Kane energy is 1 eV or more lies 0.04 eV higher.", "Up to 11 eV, the mean ε₂, smoothed by 0.1 eV, has peaks of 9.7 at 5.4 eV, 8.0 at 6.7 eV and 4.9 at 9.1 eV.", "Spin–orbit coupling, which is left out, narrows the least direct gap by 0.38 eV, and may move the onsets by as much.", "The remaining notes are on the crystal's structure and ground state.", "Another structure of this formula, a measured one (COD 4338415) in space group C2/c, lies 54 meV per atom below the crystal."]}, "run_times": {"this_property": ["HSE06 single point (10 atoms, 4×4×4 k-mesh): 6 s on 16 vCPUs (AMD EPYC).", "r²SCAN single point with independent-particle optics (10 atoms, 5×5×5 k-mesh, 82 bands, k·p interpolation between the k-points): 24 s on 4 vCPUs (AMD EPYC).", "r²SCAN single point with independent-particle optics (10 atoms, 5×5×5 k-mesh, 1 k-point for the optics, 22 empty bands): 7 s on 4 vCPUs (AMD EPYC).", "Together these used 3.7 vCPU-minutes."]}}